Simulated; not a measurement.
{"film": "amorphous InGaZnO₄ of low density (5.53 g/cm³)", "defect": "one H in an oxygen vacancy", "method": "Plane-wave PAW DFT in VASP 6.6.1, with the potentials In_d, Ga_d_GW, Zn, O and H, at 450 eV, in a periodic amorphous cell of about 72 metal atoms, made self-consistent at the one k-point (¼, ¼, ¼). Each run begins with a rough one in PBEsol, which in a charged cell gives a BRMIX warning, as it starts from neutral atoms. Every run is a single point at a structure that r²SCAN relaxed in our DFT code, in a cell that a learned potential had quenched. A defect's structure is a minimum from a search about one site. It needn't be the lowest there, nor its charge the stable one. The cell has one defect for about 100 O, and a uniform background cancels any charge. Its O are matched to the perfect film's by the least movement, which also names any vacant site, and a distance from the defect is from the nearest of that site and its H. r²SCAN and LAK are meta-GGAs, and HSE06 is a screened hybrid. A hyperfine coupling, as ESR or ENDOR sees it, is between the cell's one unpaired electron and a nucleus, with the atoms at rest, scalar relativity and no spin–orbit coupling. It has an isotropic (Fermi contact) part and a dipolar one, and its principal values include both. The core's polarisation is included for O, and left out for the metals. The nuclear g-factors are 5.586 for ¹H, −0.758 for ¹⁷O, 1.231 for ¹¹⁵In, 1.344 for ⁶⁹Ga and 0.350 for ⁶⁷Zn, from PySCF's table. An atom's spin is that within its own sphere, so the atoms' spins add up to less than one, and H's small sphere holds only about 37% of a neutral H atom's. The spread is the share of the atoms over which the spin lies, by the participation ratio of their spins' sizes. The pattern's standard deviation is that in field of all the ESR lines together, resolved splittings included, from the couplings of all the cell's In, Ga and H, taken as those isotopes, over all directions, at a g of 2 and in a much greater field. It isn't one line's width, and where one nucleus gives most of it, ESR may see separate lines. In, Ga and Zn count as bonded to O within 2.65, 2.35 and 2.5 Å, and to H within 2.45, 2.2 and 2.25, and H to O within 1.3.", "film's_making": "The film is modelled by 8 cubic, periodic and stoichiometric cells of 168 atoms, with no surface and no hydrogen of their own. A learned potential cooled each from a melt, at 10 K/ps from 1,900 to 700 K, in a swollen box that it then released, which left it less dense, with wider voids. r²SCAN relaxed the cells to zero pressure, though a cube keeps a shear stress of about 1 GPa, and aged them: it put a vacancy (neutral, and +2) or a proton at each O, or a hydride beside each metal atom, relaxed, undid that and relaxed again, and kept any form that was over 0.04 eV lower with no O–O or metal–metal bond. A wider search can still find lower ones. A sputtered or ALD film isn't made so, and its structure may differ.", "known_errors": "Such a form is almost never the stable one, and many sites have none. Of about 2,100, 99% lay over the mean of the two neighbouring charges in HSE06, and a neutral H atom by 1.7 to 3.2 eV. In eight small radicals in r²SCAN, each element's largest principal values were on average within 3% of those of PySCF with all electrons. In another, whose spin lies in a p orbital of O, r²SCAN's isotropic part there was 50% too large, and HSE06's 4%. At a Zn with spin in its d shell, the core's term that is left out can exceed the isotropic coupling. In six defects' cells in r²SCAN, four k-points moved the largest isotropic coupling by at most 3%, though in three the gap closed, so a larger cell, which wasn't tried, might not hold the electron so. LAK's and HSE06's values are at r²SCAN's structure, and would differ at their own. No second code has repeated a film.", "lab_check": "Against the largest principal values at ten nuclei, of interstitial Zn in ZnSe, H in CaF₂, muonium in MgO and the radicals ZnH, GaO and InO, HSE06's median miss was 5%, with eight within 30%, which passes our bars of 15% and three quarters. r²SCAN's was 5%, and LAK's 6%. But the only Ga and In among them, in GaO and InO, were 46 and 68% too small in HSE06, 30 and 44% in r²SCAN, and 10 and 12% in LAK. We found no measured coupling of a vacancy, or in a film.", "series": "Hyperfine couplings: single H atoms in oxygen vacancies in amorphous InGaZnO₄ of low density (5.53 g/cm³)", "cell": {"name": "cell 1, site 110", "atoms_with_no_defect": "In24 Ga24 Zn24 O96", "side_Å": 13.11, "film's_density_g/cm³": 5.53}, "charge": "0", "hydrogen_is": "H on metal", "metals_about_the_vacant_site_in_the_perfect_film": "GaZn2", "atoms_within_4_Å_of_the_defect_or_described_below,_by_their_numbers_in_this_cell,_xyz_in_Å": "the vacant site: -0.10 -0.66 0.03; H 167: 0.00 0.00 0.00; Zn 53: -0.85 -2.01 -0.48; Ga 46: 0.07 1.06 -1.37; Zn 70: 1.05 -0.39 1.39; O 159: 0.23 -2.41 1.12; O 143: -2.49 -1.02 -0.23; O 132: 1.81 0.60 -1.86; O 107: 0.74 1.46 2.27; O 129: -1.14 0.48 -2.61; O 97: -0.19 -2.46 -2.33; O 88: 2.96 -0.43 0.81; Zn 56: 2.88 1.17 -0.31; O 89: -2.78 1.69 -0.14; Zn 48: -2.99 -0.32 1.52; Ga 33: -0.53 -2.26 2.89; Zn 49: -2.87 0.47 -1.59; O 112: 0.91 -1.11 3.28; Ga 42: 0.97 3.05 1.38; O 75: 2.04 2.95 -0.09; O 90: -2.11 -1.42 2.92; O 155: -2.02 -3.70 -0.57; Zn 71: -1.11 2.11 3.00; In 21: 1.71 -3.92 1.02; O 152: -0.85 3.61 1.18; Ga 41: 2.54 -0.61 -3.00; In 2: 4.03 4.19 -0.33", "about_this_form": ["A wider search in r²SCAN has since found a lower form at this site and charge."], "electrons": "one more than O²⁻, OH⁻, H⁻ and H₂ need", "spin's_spread": {"r²SCAN": 0.026, "LAK": 0.026, "HSE06": 0.023}, "atom_with_the_most_spin_in_its_sphere": {"r²SCAN": "Ga 46", "LAK": "Ga 46", "HSE06": "Ga 46"}, "nuclei,_which_are_any_H_and_the_atoms_with_the_most_spin_or_contact_density": [{"nucleus": "¹H of atom 167", "neighbours_(and_how_many_O_each_metal_has)": "Ga at 1.73 Å (2 O), Zn at 1.78 Å (4 O), Zn at 2.24 Å (4 O); nearest O at 2.66 and 2.67 Å", "spin_in_s,_p_and_d": {"r²SCAN": "0.027 0.001 0.000", "LAK": "0.024 0.001 0.000", "HSE06": "0.025 0.001 0.000"}, "isotropic_coupling_MHz": {"r²SCAN": 107, "LAK": 96, "HSE06": 97}, "principal_values_MHz": {"r²SCAN": [102, 103, 115], "LAK": [91, 92, 105], "HSE06": [92, 93, 106]}}, {"nucleus": "⁶⁹Ga of atom 46", "neighbours": "O at 1.83 and 1.86 Å; H at 1.73 Å; nearest metal Zn at 3.00 Å", "from_the_defect_Å": 1.73, "in_the_perfect_film": "O at 1.80, 1.83, 1.84 and 1.88 Å; nearest metal Ga at 3.00 Å", "moved_from_there_Å": 1.62, "spin_in_s,_p_and_d": {"r²SCAN": "0.164 0.129 0.000", "LAK": "0.172 0.129 -0.001", "HSE06": "0.170 0.130 0.003"}, "isotropic_coupling_MHz": {"r²SCAN": 3229, "LAK": 3442, "HSE06": 3327}, "principal_values_MHz": {"r²SCAN": [3147, 3152, 3389], "LAK": [3355, 3359, 3611], "HSE06": [3242, 3247, 3491]}}, {"nucleus": "¹⁷O of atom 129", "neighbours_(and_how_many_O_each_metal_has)": "Ga at 1.83 Å (4 O), Ga at 1.83 Å (2 O), Zn at 2.00 Å (4 O)", "from_the_defect_Å": 2.89, "in_the_perfect_film": "Ga at 1.82 Å (4 O), Ga at 1.83 Å (4 O), Zn at 1.97 Å (4 O)", "moved_from_there_Å": 0.12, "spin_in_s,_p_and_d": {"r²SCAN": "0.005 0.071 0.000", "LAK": "0.005 0.075 0.000", "HSE06": "0.005 0.068 0.000"}, "isotropic_coupling_MHz": {"r²SCAN": -43.0, "LAK": -46.4, "HSE06": -41.9}, "principal_values_MHz": {"r²SCAN": [-28.3, -28.5, -72.1], "LAK": [-31.8, -32.2, -75.1], "HSE06": [-27.6, -27.8, -70.2]}}, {"nucleus": "¹⁷O of atom 75", "neighbours_(and_how_many_O_each_metal_has)": "Ga at 1.83 Å (4 O), Zn at 1.98 Å (4 O), Zn at 1.99 Å (4 O), In at 2.35 Å (6 O)", "from_the_defect_Å": 3.59, "in_the_perfect_film": "Ga at 1.82 Å (4 O), Zn at 1.95 Å (4 O), Zn at 1.95 Å (4 O), In at 2.47 Å (6 O)", "moved_from_there_Å": 0.17, "spin_in_s,_p_and_d": {"r²SCAN": "0.005 0.039 0.000", "LAK": "0.005 0.041 0.000", "HSE06": "0.005 0.035 0.000"}, "isotropic_coupling_MHz": {"r²SCAN": -46.9, "LAK": -48.1, "HSE06": -46.7}, "principal_values_MHz": {"r²SCAN": [-39.0, -39.1, -62.7], "LAK": [-40.1, -40.6, -63.6], "HSE06": [-39.0, -39.3, -61.9]}}, {"nucleus": "⁶⁷Zn of atom 70", "neighbours": "O at 2.00, 2.03, 2.07 and 2.19 Å; H at 1.78 Å; nearest metal Ga at 2.87 Å", "from_the_defect_Å": 1.78, "in_the_perfect_film": "O at 1.87, 1.99, 2.02 and 2.02 Å; nearest metal Zn at 2.86 Å", "moved_from_there_Å": 0.12, "spin_in_s,_p_and_d": {"r²SCAN": "0.010 0.010 0.004", "LAK": "0.009 0.009 0.003", "HSE06": "0.010 0.009 0.003"}, "isotropic_coupling_MHz": {"r²SCAN": 43.8, "LAK": 40.5, "HSE06": 41.8}, "principal_values_MHz": {"r²SCAN": [41.3, 42.0, 48.1], "LAK": [38.2, 38.8, 44.7], "HSE06": [39.5, 40.1, 45.9]}}, {"nucleus": "⁶⁹Ga of atom 41", "neighbours": "O at 1.81, 1.82, 1.85 and 1.86 Å; nearest metal Ga at 3.08 Å", "from_the_defect_Å": 3.98, "in_the_perfect_film": "O at 1.79, 1.82, 1.85 and 1.85 Å; nearest metal Ga at 3.00 Å", "moved_from_there_Å": 0.26, "spin_in_s,_p_and_d": {"r²SCAN": "0.005 0.004 0.001", "LAK": "0.004 0.005 0.001", "HSE06": "0.004 0.005 0.001"}, "isotropic_coupling_MHz": {"r²SCAN": 91.2, "LAK": 83.9, "HSE06": 80.2}, "principal_values_MHz": {"r²SCAN": [87.7, 87.9, 97.9], "LAK": [80.3, 80.5, 91.0], "HSE06": [76.7, 76.9, 87.0]}}, {"nucleus": "¹¹⁵In of atom 2", "neighbours": "O at 2.11, 2.14, 2.16, 2.26, 2.27 and 2.35 Å; nearest metal Zn at 3.00 Å", "from_the_defect_Å": 5.82, "in_the_perfect_film": "O at 2.08, 2.14, 2.16, 2.24, 2.30 and 2.47 Å; nearest metal Zn at 2.96 Å", "moved_from_there_Å": 0.04, "spin_in_s,_p_and_d": {"r²SCAN": "0.002 0.001 0.001", "LAK": "0.001 0.001 0.001", "HSE06": "0.001 0.001 0.001"}, "isotropic_coupling_MHz": {"r²SCAN": 48.9, "LAK": 38.7, "HSE06": 40.4}, "principal_values_MHz": {"r²SCAN": [47.1, 47.2, 52.3], "LAK": [36.8, 37.0, 42.3], "HSE06": [38.7, 38.8, 43.8]}}], "ESR_pattern's_standard_deviation_mT": {"whole": {"r²SCAN": 129.3, "LAK": 137.7, "HSE06": 133.1}, "without_the_nucleus_that_adds_most": {"r²SCAN": 7.2, "LAK": 6.0, "HSE06": 6.1}}, "run_times": ["r²SCAN single point with spin, and hyperfine couplings, in VASP (168 atoms): 1,842 s on 16 vCPUs (Intel Xeon).", "LAK single point with spin, and hyperfine couplings, in VASP (168 atoms): 1,817 s on 16 vCPUs (Intel Xeon).", "HSE06 single point with spin, and hyperfine couplings, in VASP (168 atoms): 3,509 s on 32 vCPUs (Intel Xeon)."]}